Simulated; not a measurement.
{"formula": "Ba6PtRu2O12Cl2", "space_group": "P-3m1", "property": "relaxed structure and formation energy", "method": {"name": "r²SCAN", "program": "dft", "known_error": "On oxides and halides in our tests, it missed measured formation enthalpies by 0.07 eV per atom and volumes by 1% on average. Its competing phases and elements may have used any of our builds. Put on one zero, their energies agreed within 0.13 meV per atom in nine of ten, but about one magnetic run in fifty ended in another state."}, "notes": ["The values with spin–orbit coupling rest on a further run, with no atom moved and the spins started along c. All the others leave it out.", "The hull is built from a list of measured and predicted phases of these elements, in the same method. Most of those were relaxed by a learned potential and then loosely by DFT, which in a few left the potential's cell as it was.", "In our tests the cohesive energies of 22 transition metals missed by 0.4 eV per atom on average, and a compound carries its elements' errors in proportion.", "A label such as Ba1 counts that element's sites, in the structure's order.", "Our list of phases has no other structure of this formula, so none was compared.", "Its gap is called direct or indirect in the zone of the magnetic cell, which is twice as large as the crystal's primitive cell and folds its bands.", "The magnetic orders were compared without spin–orbit coupling, which is strong on Ru, and can change which is lowest.", "r²SCAN can choose the wrong magnetic order, or give one to a crystal that really has none."], "caution": "Some of these results are doubtful; see the notes after them.", "structure": {"cell": {"a": 5.825, "c": 15.143}, "sites": [["Ba", "2d", "1/3", "2/3", 0.081], ["Ba", "2d", "1/3", "2/3", 0.3644], ["Ba", "2d", "1/3", "2/3", 0.7863], ["Pt", "1a", 0, 0, 0], ["Ru", "2c", 0, 0, 0.1816], ["O", "6i", 0.1517, 0.8483, 0.9133], ["O", "6i", 0.1609, 0.8391, 0.2424], ["Cl", "2d", "1/3", "2/3", 0.5775]], "relaxed_in": "r²SCAN", "before_relaxation": {"source": "a measured one from the Crystallography Open Database", "space_group": "P-3m1", "cell": {"a": 5.805, "c": 15.006}, "sites": [["Ba", "2d", "1/3", "2/3", 0.0788], ["Ba", "2d", "1/3", "2/3", 0.3754], ["Ba", "2d", "1/3", "2/3", 0.7833], ["Pt", "1a", 0, 0, 0], ["Ru", "2c", 0, 0, 0.1818], ["O", "6i", 0.154, 0.846, 0.9137], ["O", "6i", 0.162, 0.838, 0.2422], ["Cl", "2d", "1/3", "2/3", 0.582]]}}, "values": {"formation_energy_eV_per_atom": -2.265, "energy_above_hull_meV_per_atom": 1, "cohesive_energy_eV_per_atom": 5.19, "band_gap_eV": 1.39, "gap_is_direct": true, "least_direct_gap_eV": 1.39, "density_g_per_cm3": 5.54, "volume_Å3_per_atom": 19.35, "magnetic_order": "antiferromagnetic", "kind_of_order_is_decided_in_this_method": true, "net_moment_μB_per_formula_unit": 0.0, "formation_energy_with_spin_orbit_eV_per_atom": -2.269, "band_gap_with_spin_orbit_eV": 1.31, "dimensions_of_bonding": 3, "is_polar": false, "nearest_neighbours_Å": {"Ru–O": 1.87, "Pt–O": 2.02, "Ba–O": 2.54, "Ba–Cl": 3.16}, "neighbours": {"Ba1": "12 O (6 at 2.92, 3 at 3.00 and 3 at 3.13 Å) [BaO₁₂ anticuboctahedron]", "Ba2": "3 O at 2.54 Å and 4 Cl (1 at 3.23 and 3 at 3.48 Å)", "Ba3": "9 O (3 at 2.66 and 6 at 2.95 Å) and 1 Cl at 3.16 Å", "Pt": "6 O at 2.02 Å [PtO₆ octahedron, angles 82 to 98°]", "Ru": "6 O (3 at 1.87 and 3 at 2.10 Å) [RuO₆ octahedron, uneven bonds, angles 78 to 98°]", "O1": "1 Pt at 2.02 Å, 1 Ru at 2.10 Å (Pt–O–Ru 84°) and 4 Ba (1 at 2.66, 2 at 2.92 and 1 at 3.13 Å)", "O2": "1 Ru at 1.87 Å and 4 Ba (1 at 2.54, 2 at 2.95 and 1 at 3.00 Å)", "Cl": "5 Ba (1 at 3.16, 1 at 3.23 and 3 at 3.48 Å)"}, "shortest_distances_of_other_pairs_Å": {"Pt–Ru": 2.75, "Ba–Ru": 3.4, "Ba–Pt": 3.58, "Ba–Ba": 3.92}, "lowest_mixture_of_other_formulas": [{"formula": "Ba5Ru2O9Cl2", "space_group": "P6_3/mmc", "share_of_atoms": 0.783, "formation_energy_eV_per_atom": -2.412, "structure_is_from": "the Materials Project"}, {"formula": "BaPtO3", "space_group": "P6_3cm", "share_of_atoms": 0.217, "formation_energy_eV_per_atom": -1.738, "structure_is_by_analogy": true}], "energy_above_that_mixture_meV_per_atom": 1}, "measured": ["Measured at an unlisted temperature: a = 5.805 Å and c = 15.006 Å (Neubacher and Müller-Buschbaum, Zeitschrift für anorganische und allgemeine Chemie, 1992; COD 2002582). The relaxed volume is 1.6% larger. In the measured cell, the relaxed fractional coordinates put every atom within 0.17 Å of its measured place. One Ba atom's nearest Cl in the measured crystal lies at 3.02 Å, and in the relaxed one those two lie 3.16 Å apart. One Ba atom's 3 nearest O in the measured crystal lie at a mean of 2.64 Å, and in the relaxed one the same atoms lie at a mean of 2.54 Å. Either the calculation or the measurement may be at fault, since published coordinates are often much less sure than the cell.", "Measured: volume 19.04 Å³/atom (diffraction)."], "notes_on_the_results": {"notes": ["DFT reaches this structure both by itself and after a learned potential has taken the relaxation's first steps. No distortion of lower symmetry was looked for, except any that an order of spins or orbitals brings, so the crystal may be unstable against one.", "Through its 12 O, Ba1 shares faces with 8 Ba, 3 Pt and 3 Ru, and corners with 6 Ba and 3 Ru. Through its 3 O and 4 Cl, Ba2 shares faces with 4 Ba, edges with 3 Ba, and corners with 7 Ba and 3 Ru. Through its 9 O and 1 Cl, Ba3 shares faces with 7 Ba and 3 Ru, and corners with 7 Ba and 3 Pt. Through its 6 O, Pt shares faces with 6 Ba and 2 Ru, and corners with 6 Ba. Through its 6 O, Ru shares faces with 6 Ba and 1 Pt, and corners with 6 Ba.", "The formation energy is relative to bcc Ba, fcc Pt, hcp Ru, O₂ molecules and Cl₂ molecules.", "The relaxed crystal is itself among the listed phases, one from the Materials Project, and the Materials Project or the COD lists a sample in its space group.", "A non-collinear magnetic order, of which none was calculated, is likely to be lower.", "Without a U, the gap in r²SCAN of a compound with moments on an open d shell can be several times too narrow."]}, "run_times": {"relaxation_and_ground_state": ["r²SCAN single point, 6 runs (23 atoms): from 12 s (36 k-points, light settings) to 32 s (32 k-points, spin-polarised, light settings) on 4 vCPUs (AMD EPYC), summing to 2.4 min.", "r²SCAN single point, 9 runs (spin-polarised): from 10 s (46 atoms, 16 k-points, light settings) to 59 s (46 atoms, 96 k-points) on 16 vCPUs (AMD EPYC), summing to 3.1 min.", "r²SCAN relaxation, 2 runs (23 atoms, 36 k-points, spin-polarised): 17 s (7 steps) and 20 s (6 steps) on 16 vCPUs (AMD EPYC).", "r²SCAN single point with band energies, 3 runs (46 atoms, spin-polarised): from 27 s (10 k-points, bands at 9 k-points) to 2.0 min (96 k-points, bands at 52 k-points) on 16 vCPUs (AMD EPYC), summing to 4.2 min.", "r²SCAN+SOC single point with band energies (46 atoms, 10 k-points, bands at 9 k-points): 13 min on 16 vCPUs (AMD EPYC).", "Together these used 5.6 vCPU-hours."]}}